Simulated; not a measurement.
{"step": "the O vacancy + H₂ → 2 H on its cations", "site": "a vacancy of O", "place": "5.2 Å into the amorphous Al₂O₃ from interface 1, amorphous InGaZn₄O₇ under amorphous Al₂O₃", "stack": "amorphous Al₂O₃ on amorphous InGaZn₄O₇", "series": ["the reactions of one O vacancy (at O250, a vacancy of O) in a stack of amorphous Al₂O₃ on amorphous InGaZn₄O₇, by the reagent", "the step the O vacancy + H₂ → 2 H on its cations, at the O vacancy of amorphous Al₂O₃ in a stack of amorphous Al₂O₃ on amorphous InGaZn₄O₇, by its depth at interface 1, amorphous InGaZn₄O₇ under amorphous Al₂O₃"], "model": "The clean cell has 273 atoms and is 11.0 × 11.0 Å in the plane. It repeats 14 Å of amorphous InGaZn₄O₇ and 11 Å of amorphous Al₂O₃, with no vacuum. The periodic stack has 14 Å of amorphous InGaZn₄O₇ and 11 Å of amorphous Al₂O₃, with two abrupt interfaces and no hydrogen. Both glasses were melted and quenched together, with walls to keep their cations from mixing, on the learned potential NEP89, and then annealed on the learned potential PET-MAD, while a restraint kept the layers from polarising along the normal. This one was chosen from 10 that r²SCAN relaxed, by their energies, gaps, built-in fields and odd coordinations. r²SCAN aged it by keeping whichever of 490 local disturbances lowered it, and relaxed its atoms and its period at a fixed area. The disorder of so small a cell leaves a built-in field of about 0.6 V/nm in the amorphous Al₂O₃, in r²SCAN. It is one model of many possible local structures.", "method": "Plane-wave PAW DFT in our DFT code, with waves that fade out about a cutoff of 510 eV and end at 561, the one k-point (¼, ¼, ¼) and 0.01 eV of Gaussian smearing. A model of springs sketched routes for this step, with its possible partners and the sides from which they meet. PET-MAD and another learned potential followed those, and proposed 2 routes. The meta-GGA r²SCAN took a single point at each one's top, and relaxed the ends of each, with all atoms free in a fixed lattice. It ran a climbing-image nudged elastic band of five inner images on 1 of them. That path dipped under an end, so it was run again from the dip. The values in the screened hybrid HSE06, the double range-separated hybrid HISS, r²SCAN+rVV10 and the GGA RPBE are single points on r²SCAN's structures. The periodic images of each stage's fitted dipole are removed by this study's own model of layered dielectrics. Every functional's start, top and end were solved with a search for lower electronic states. This is one step at one site of one model, and another mechanism can be lower. The energies have no vibrations, tunnelling or temperature.", "known_errors": "Against 10 measured activation energies of H₂'s reaction with dangling bonds and of the H's loss, with zero-point terms, HSE06 was 0.35 eV off on average (16% of their size). That missed our marks, but beat predicting no change between like cases. The others' mean misses were: HISS 0.36 eV (17%), r²SCAN 0.39 eV (18%). At the Si and Ge of a channel, its barriers counted from H₂ in the gas were on average 0.33 eV too low (21%), and its energies to free an H atom 0.48 eV too high (18%). Some of the measured barriers count from H₂ dissolved in the oxide, which could move that first error by 0.1 eV (6%) either way. Those are all in Si, SiGe, SiC or SiO₂, and no other material's, passivant's or step's energy was checked. In 162 cases drawn at random, a wider search from another seed found a top over 0.1 eV lower in r²SCAN for 11, by up to 1.05 eV (65% of its barrier). In 124 cases, VASP's r²SCAN barrier on the same structures differed by 0.01 eV on average (0.9%). A site alone was relaxed once from the clean stack's structure, with no search for lower forms. ", "notes": ["In r²SCAN an atom over 5 Å away moves by over 0.4 Å between the ends, so the energies may include a change in the stack itself.", "The hybrids' values are single points on r²SCAN's path.", "In HSE06, HISS, r²SCAN, r²SCAN+rVV10 and RPBE the start has two electrons in the stack's own bands, or on atoms further from the site. Its energy then may depend on this thin cell, so no barrier or reaction energy uses it.", "In HSE06, HISS, r²SCAN, r²SCAN+rVV10 and RPBE the top has an electron in the stack's own bands, or on atoms further from the site. Its energy then may depend on this thin cell, so no barrier or reaction energy uses it."], "conventions": "The reaction energy is the end's less the start's. Each is this route's own local minimum, with the reactants or the products side by side, and their lowest form can lie well under it. Atoms keep their numbers in the clean stack, but for added ones and the site's own H, which follow those, and z runs across the layers. Each near atom is given in one periodic image, so a bond may cross the cell's edge. An IAO charge is an atom's charge in our DFT code's intrinsic atomic orbitals.", "bonds_in_r²SCAN": {"broken": ["Zn34–O143", "Zn38–O77", "O101–Al149", "O142–Al166", "Al150–O227", "Al160–O256", "Al160–H275", "Al172–O268", "H274–H275"], "formed": ["Ga3–O77", "Ga9–O104", "Zn38–O269", "Zn56–O121", "Zn63–O142", "O101–Al146", "Al150–O238", "Al160–H274", "Al171–H274", "Al173–O201", "Al174–H275", "Al176–O256", "Al180–O213", "Al190–H275", "Al194–O243"]}, "eV over the neutral site alone and H₂ in the gas": {"end": {"HSE06": -0.91, "HISS": -1.22, "r²SCAN": -1.0, "r²SCAN+rVV10": -1.07, "RPBE": -0.1}}, "paths": {"r²SCAN": {"note": "These energies are of the electronic state that the band followed. With the atoms unmoved, the search for lower states lowered the top by 0.44 eV. Only the start, top and end were searched.", "distance_along_it_angstrom": [0.0, 1.65, 3.17, 4.73, 6.24, 7.42, 8.78], "uncorrected_energy_eV": [0.0], "lengths_angstrom": {"Ga3–O77": [2.64, 2.17, 2.11, 2.11, 2.08, 2.04, 2.04], "Ga9–O104": [2.83, 2.48, 2.29, 2.22, 2.19, 2.14, 2.17], "Zn34–O143": [2.19, 2.23, 2.19, 2.16, 2.28, 2.53, 2.67], "Zn38–O77": [2.11, 2.95, 3.05, 3.06, 3.05, 3.06, 2.99], "Zn38–O269": [3.2, 2.26, 2.15, 2.14, 2.12, 2.11, 2.13], "Zn56–O121": [3.16, 2.44, 2.31, 2.31, 2.27, 2.2, 2.18], "Zn63–O142": [3.34, 3.11, 2.48, 2.44, 2.35, 2.3, 2.29], "O101–Al146": [2.49, 2.33, 2.23, 2.14, 2.04, 1.97, 1.96], "O101–Al149": [1.94, 1.99, 2.0, 2.06, 2.14, 2.23, 2.34], "O142–Al166": [2.01, 2.28, 2.97, 3.0, 3.13, 3.25, 3.26], "Al150–O227": [1.91, 2.08, 2.83, 2.96, 2.97, 3.0, 3.0], "Al150–O238": [2.85, 2.64, 2.01, 2.01, 2.0, 1.97, 1.97], "Al160–O256": [1.83, 1.84, 1.88, 2.93, 3.17, 3.27, 3.52], "Al160–H274": [2.02, 2.04, 2.11, 1.94, 1.75, 1.53, 1.59], "Al160–H275": [1.91, 1.91, 1.95, 1.76, 2.66, 3.13, 2.7], "Al171–H274": [2.53, 2.56, 2.57, 2.47, 2.75, 2.29, 1.94], "Al172–O268": [2.11, 2.1, 2.36, 2.8, 2.79, 2.78, 3.07], "Al173–O201": [2.88, 2.72, 2.31, 2.21, 2.12, 2.02, 2.06], "Al174–H274": [2.93, 2.91, 2.78, 2.42, 2.5, 2.47, 2.39], "Al174–H275": [3.64, 3.59, 3.36, 2.96, 2.07, 1.67, 1.75], "Al176–O256": [3.33, 3.26, 2.87, 2.0, 1.97, 1.96, 1.97], "Al180–O213": [2.37, 2.12, 2.05, 2.07, 2.07, 2.0, 1.98], "Al190–H275": [2.68, 2.65, 2.53, 2.44, 1.91, 1.67, 1.72], "Al194–O243": [3.51, 3.44, 3.32, 3.22, 2.52, 1.97, 1.92], "H274–H275": [0.76, 0.76, 0.76, 0.81, 0.96, 1.86, 2.14]}}}, "hydrogen's_vibrations_in_r²SCAN": {"moving_atoms_with_all_others_held": ["H274", "H275"], "harmonic_modes_per_cm": {"start": [414, 550, 709, 881, 1118, 4043], "top": [629, 693, 720, 913, 1080, 1433], "end": [715, 813, 1070, 1186, 1647, 1982]}, "note": "The top's unstable mode needs atoms that are held here, so it isn't among these, and the top's zero-point term keeps a mode too many.", "zero_point_energy_to_add_eV": {"barrier": {"H": -0.139, "D": -0.099}, "reverse_barrier": {"H": -0.121, "D": -0.085}, "reaction_energy": {"H": -0.019, "D": -0.013}}}, "electrons_in_HSE06": {"gap of amorphous InGaZn₄O₇, eV": 2.47, "start": {"iao_charges": {"H274": 0.12, "H275": 0.0, "Al160": 1.31, "Al190": 1.36, "Al174": 1.33}}, "top": {"iao_charges": {"H274": -0.07, "H275": -0.07, "Al160": 1.19, "Al190": 1.28, "Al174": 1.28}, "hirshfeld_spins": {"Al160": 0.23, "H275": 0.19, "H274": 0.15, "Al190": 0.08}}, "end": {"iao_charges": {"H274": -0.26, "H275": -0.27, "Al160": 1.24, "Al190": 1.25, "Al174": 1.23}}}, "ends_in_r²SCAN": {"start": [{"atom": "H274", "bonds_angstrom": {"H275": 0.761}}, {"atom": "H275", "bonds_angstrom": {"H274": 0.761, "Al160": 1.911}, "bond_angles_degrees": [87.1]}, {"atom": "Al160", "bonds_angstrom": {"O134": 1.788, "O268": 1.792, "O220": 1.818, "O256": 1.833, "H275": 1.911}}, {"atom": "Al190", "bonds_angstrom": {"O196": 1.724, "O263": 1.731, "O272": 1.744, "O238": 1.783}, "bond_angles_degrees": [88.3, 100.8, 107.6, 110.7, 120.2, 121.7]}, {"atom": "Al174", "bonds_angstrom": {"O243": 1.688, "O213": 1.744, "O211": 1.775, "O246": 1.795}, "bond_angles_degrees": [96.3, 98.1, 98.2, 113.7, 119.5, 125.4]}], "end": [{"atom": "H274", "bonds_angstrom": {"Al160": 1.586, "Al171": 1.938}, "bond_angles_degrees": [131.8]}, {"atom": "H275", "bonds_angstrom": {"Al190": 1.723, "Al174": 1.749}, "bond_angles_degrees": [131.3]}, {"atom": "Al160", "bonds_angstrom": {"H274": 1.586, "O134": 1.745, "O268": 1.766, "O220": 1.78}, "bond_angles_degrees": [88.6, 96.1, 113.8, 114.2, 115.5, 121.9]}, {"atom": "Al190", "bonds_angstrom": {"H275": 1.723, "O196": 1.745, "O263": 1.755, "O272": 1.769, "O238": 2.049}}, {"atom": "Al174", "bonds_angstrom": {"H275": 1.749, "O243": 1.786, "O246": 1.839, "O213": 1.848, "O211": 1.885}}]}, "near_atoms_in_r²SCAN_angstrom": {"start": {"H275": [-1.79, 0.22, 0.96], "H274": [-1.57, -0.23, 0.39], "Al190": [0.64, 0.04, 2.07], "Al174": [0.22, -1.31, -1.67], "O73": [0.48, 1.84, -1.07], "O243": [-0.52, -1.68, -0.2], "O263": [0.12, 1.67, 1.8], "O196": [2.04, -0.57, 1.27], "O272": [-0.5, -1.24, 2.4], "Al160": [-3.42, 0.48, 0.0], "Al183": [0.0, 2.7, 0.39], "O246": [1.93, -0.77, -1.7], "Al162": [-0.86, 1.37, -2.23], "O213": [-0.41, -0.2, -2.86], "O220": [-2.39, 1.11, -1.36], "Al171": [-0.88, -2.5, 1.27], "O199": [-1.8, 2.71, 0.79], "Al193": [-1.58, 2.26, 2.56], "O268": [-3.93, 0.25, 1.7], "O238": [1.0, 0.09, 3.82], "O211": [0.44, -2.71, -2.74], "O214": [-1.89, 0.74, 3.42], "O134": [-3.84, -1.23, -0.29], "Al150": [3.32, -0.95, 2.52], "Al191": [-0.73, -0.83, 4.15], "O133": [-2.57, -2.9, 1.74], "Al180": [0.18, -1.95, -4.34], "Al194": [0.85, -4.32, -2.07], "Al179": [-3.93, 1.33, -2.23], "Al176": [-2.8, 4.09, 0.23], "Al182": [-4.72, -1.45, 1.33], "O227": [4.67, -0.45, 1.26], "O201": [3.47, -2.61, 1.93], "O256": [-4.76, 1.54, -0.65], "Al172": [5.21, 0.99, 2.35], "Al149": [-2.17, -4.76, -2.01], "Zn34": [-1.45, 2.83, -5.51], "Al166": [2.24, -4.2, -4.81], "Al173": [5.01, -2.31, 4.34], "O77": [2.92, 2.08, -6.21], "O101": [-3.65, -5.4, -3.07], "O104": [5.2, 3.5, -4.93], "Ga9": [4.53, 1.19, -6.4], "O142": [3.38, -3.29, -6.19], "O143": [-1.81, 2.68, -7.66], "Zn38": [3.63, 4.01, -5.73], "Al146": [-3.64, -5.4, -5.56], "O269": [-5.21, -4.74, -5.01], "Ga3": [2.79, 3.18, -8.6], "Zn63": [5.27, -1.48, -8.26], "O121": [-2.88, 1.71, -10.3], "Zn56": [-4.23, 1.32, 12.39]}, "top, those over 0.1 Å from the start": {"H275": [0.0, 0.0, 0.0], "H274": [-0.93, -0.17, 0.15], "Al190": [0.63, -0.02, 1.81], "Al174": [0.55, -1.27, -1.54], "O73": [0.43, 1.82, -1.16], "O243": [0.0, -2.32, -0.3], "O196": [2.15, -0.67, 1.23], "O272": [-0.46, -1.33, 2.25], "Al160": [-2.66, -0.05, -0.1], "O246": [2.14, -0.43, -1.72], "Al162": [-0.87, 1.3, -2.32], "O213": [-0.33, -0.34, -2.78], "O220": [-2.42, 1.05, -1.47], "Al171": [-0.76, -2.7, 1.21], "O199": [-1.8, 2.62, 0.7], "Al193": [-1.55, 2.19, 2.48], "O268": [-3.43, -0.01, 1.48], "O238": [1.19, -0.11, 3.58], "O211": [0.76, -2.63, -2.7], "O214": [-1.79, 0.69, 3.4], "O134": [-3.63, -1.44, -0.49], "Al150": [2.83, -1.01, 2.88], "Al191": [-0.71, -0.92, 4.03], "O133": [-2.46, -3.08, 1.64], "Al180": [0.17, -1.77, -4.18], "Al194": [0.75, -4.19, -1.81], "Al179": [-4.08, 1.55, -1.92], "Al176": [-3.19, 3.72, 0.07], "Al182": [-4.58, -1.41, 1.15], "O227": [4.94, -0.26, 0.92], "O201": [3.85, -2.34, 2.27], "O256": [-4.58, 2.44, -0.49], "Al172": [5.08, 0.95, 2.31], "Al149": [-2.21, -4.96, -2.02], "Al166": [1.96, -4.2, -4.51], "Al173": [4.94, -2.24, 4.09], "O77": [2.81, 2.15, -6.53], "O101": [-3.8, -5.43, -3.37], "O104": [4.85, 3.24, -5.01], "Ga9": [4.54, 1.49, -6.29], "O142": [3.75, -2.86, -6.71], "O143": [-1.89, 2.72, -7.74], "Zn38": [4.05, 4.79, -5.65], "Al146": [-3.64, -5.4, -5.4], "O269": [-5.42, -4.82, -5.15], "Ga3": [2.8, 3.19, -8.33], "Zn63": [5.16, -1.51, -8.01], "O121": [-3.05, 1.65, -10.45], "Zn56": [-4.11, 1.18, 13.12]}, "end, those over 0.1 Å from the start": {"H275": [0.11, -0.15, -0.08], "H274": [-1.47, -1.57, -0.3], "Al190": [0.63, -0.06, 1.57], "Al174": [0.62, -1.19, -1.39], "O73": [0.48, 1.88, -1.17], "O243": [0.52, -2.58, -0.28], "O263": [0.24, 1.64, 1.76], "O196": [2.23, -0.66, 1.21], "O272": [-0.42, -1.36, 2.15], "Al160": [-2.57, -0.43, -0.23], "O246": [2.22, -0.34, -1.72], "O213": [-0.27, -0.32, -2.75], "O220": [-2.35, 0.93, -1.36], "Al171": [-0.7, -2.71, 1.06], "O199": [-1.73, 2.67, 0.72], "Al193": [-1.43, 2.17, 2.45], "O268": [-3.25, -0.2, 1.38], "O238": [1.18, -0.13, 3.54], "O211": [0.85, -2.54, -2.68], "O214": [-1.74, 0.68, 3.36], "O134": [-3.93, -1.46, -0.61], "Al150": [2.82, -0.99, 2.87], "Al191": [-0.63, -0.89, 3.94], "O133": [-2.4, -3.13, 1.61], "Al180": [0.18, -1.7, -4.11], "Al194": [0.81, -3.97, -1.57], "Al179": [-3.99, 1.55, -1.83], "Al176": [-3.15, 3.74, 0.12], "Al182": [-4.61, -1.4, 1.11], "O227": [4.97, -0.21, 0.94], "O201": [3.87, -2.33, 2.29], "O256": [-4.55, 2.47, -0.45], "Al172": [5.08, 0.99, 2.32], "Al149": [-2.14, -4.94, -1.95], "Zn34": [-1.35, 2.78, -5.29], "Al166": [1.91, -4.18, -4.41], "Al173": [4.94, -2.21, 4.05], "O77": [2.8, 2.19, -6.52], "O101": [-3.87, -5.46, -3.43], "O104": [4.88, 3.22, -4.99], "Ga9": [4.53, 1.51, -6.29], "O142": [3.75, -2.83, -6.74], "O143": [-1.96, 2.71, -7.89], "Zn38": [4.0, 4.76, -5.6], "Al146": [-3.66, -5.4, -5.38], "O269": [-5.46, -4.82, -5.2], "Ga3": [2.76, 3.21, -8.29], "Zn63": [5.13, -1.49, -7.98], "O121": [-3.09, 1.64, -10.5], "Zn56": [-4.13, 1.17, 13.16]}}, "in_a_second_code_eV": {"about": "r²SCAN single points on the same structures, over the start and uncorrected.", "VASP 6.6.1": {"top": 2.05, "end": 0.57}, "our DFT code": {"top": 2.11, "end": 0.62}}, "run_times": ["r²SCAN relaxation in our DFT code (273 atoms): 41 s on 16 vCPUs (AMD EPYC).", "r²SCAN single point with a search for lower states in our DFT code, 5 runs (272 to 274 atoms): 156 to 1,030 s each on 16 vCPUs (AMD EPYC).", "searches for saddles and their ends with a learned potential, and not DFT (274 atoms): 15 s on one shared H100.", "r²SCAN single point in our DFT code, 2 runs (274 atoms): 65 to 145 s each on 16 vCPUs (AMD EPYC).", "r²SCAN relaxation of a reaction's end in our DFT code, 7 runs (272 to 274 atoms): 133 to 192 s each on 16 vCPUs (AMD EPYC, Intel Xeon).", "search of the reaction's routes with the learned potential PET-MAD (274 atoms): 1,146 s on 16 vCPUs (AMD EPYC).", "r²SCAN elastic band in our DFT code, 2 runs (274 atoms): 2,284 to 2,607 s each on 16 vCPUs (AMD EPYC).", "HSE06 single point with a search for lower states in our DFT code, 5 runs (272 to 274 atoms): 42 to 64 s each on one H200.", "HISS single point with a search for lower states in our DFT code, 2 runs (272 to 274 atoms): 61 to 73 s each on one H100.", "HISS single point with a search for lower states in our DFT code, 3 runs (273 to 274 atoms): 55 to 95 s each on one H200.", "RPBE single point with a search for lower states in our DFT code, 5 runs (272 to 274 atoms): 134 to 907 s each on 16 vCPUs (AMD EPYC).", "r²SCAN+rVV10 single point with a search for lower states in our DFT code, 5 runs (272 to 274 atoms): 171 to 1,116 s each on 16 vCPUs (AMD EPYC, Intel Xeon).", "r²SCAN displacements of hydrogen in our DFT code, 3 runs (274 atoms): 325 to 1,534 s each on 16 vCPUs (AMD EPYC, Intel Xeon)."]}